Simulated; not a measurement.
{"formula": "Mg4AuGa", "space_group": "P4/mmm", "property": "optical response and colour of a metal", "method": {"name": "r²SCAN", "program": "dft", "known_error": "In our tests on 21 metals, its reflectance near 633 nm missed the measured one by 4 percentage points in the median, but by 19 to 28 in copper, TiN and AuAl₂, and in an earlier test by 38 in VN."}, "notes": ["The spectrum is that of independent particles, without local fields or spin–orbit coupling. The free electrons' damping isn't calculated, but taken as 0.1 eV. The transitions between bands are smeared by 0.1 eV, and their lifetimes, which would smooth peaks and dips, are left out.", "A reflectance is a flat surface's at normal incidence, and the colour is that of its mirror reflection in daylight. They and ε are means over polarisations. The film is free-standing and has that mean ε, and the sunlight is AM1.5G. The sphere is far smaller than the wavelength, and a value for a range is a mean over photon energy. The dip is the lowest clear local minimum from 390 to 750 nm, and its place is only rough.", "The lowest plasmon is taken as the first energy at which ε₁ rises through zero with an ε₂ under 2, or under 5 if that zero is sharp. The strongest peak of energy loss can lie far higher. Over 8 eV ε₁ often grazes zero, so the plasmon can be many eV wide, and another zero could have counted. Its energy hasn't been tested against measurement."], "structure": {"cell": {"a": 4.547, "c": 6.394}, "sites": [["Mg", "4i", 0, 0.5, 0.2485], ["Au", "1a", 0, 0, 0], ["Ga", "1d", 0.5, 0.5, 0.5]], "relaxed_in": "r²SCAN", "starting_structure": "a calculated one from the Alexandria database"}, "values": {"unscreened_plasma_energy_of_free_electrons_eV": 5.9, "least_unscreened_plasma_energy_over_polarisations_eV": 5.28, "polarisation_of_plasmon_and_onset": "across c", "lowest_plasmon_eV": 10.84, "interband_onset_eV": null, "reflectance_percent": {"450 nm": 60, "550 nm": 56, "633 nm": 73, "650 nm": 74}, "permittivity_at_633_nm": {"ε1": -12, "ε2": 8.4}, "dip_in_reflectance": {"wavelength_nm": 520, "reflectance_percent": 46}, "interband_ε2": {"0.5 eV": 70, "0.75 eV": 59, "1 eV": 45, "1.25 eV": 24, "1.5 eV": 14, "2 eV": 7.7, "3 eV": 12, "5 eV": 2.8}, "plasmonic_quality_−ε1/ε2_at_633_nm": 1.4, "colour_CIELAB": {"L*": 81, "a*": 14, "b*": 1, "C*": 14}, "sunlight_absorbed_by_an_opaque_piece_percent": 27, "daylight_through_a_10_nm_film_percent": 43, "width_of_hyperbolic_range_eV": 0.0, "absorption_of_a_small_sphere_in_water_um2_per_um3": {"400 to 700 nm": 22, "700 to 1350 nm": 3.1}, "mean_interband_ε2_from_800_to_2500_nm": 41}, "ground_state": {"method": "r²SCAN", "program": "dft", "energy_above_hull_meV_per_atom": 81, "magnetic_order": "none"}, "notes_on_the_results": {"notes": ["The free electrons' plasma energy is 5.90 eV (6.2 across c and 5.3 along c). The plasmon is given for light polarised across c, where the crystal conducts best. That polarisation's ε₁ first rises through zero at 2.37 eV, but with an ε₂ of 8.1 that is too damped to count as a plasmon. The lowest zero that is sharp, or has little loss, is the plasmon at 10.84 eV.", "Up to 8 eV, the mean ε₂ of the transitions between bands has a local peak of 14 at 2.7 eV. For light polarised across c, the ε₂ of the transitions between bands is already over 1 at 0.3 eV, the lowest energy that is looked at, so no onset is given. A clear window, in which it stays under 1 just above the plasmon, is looked for only where the plasmon lies under 5 eV.", "At 633 nm, by axis, ε is −9.9 + 8.8i across c and −15 + 7.7i along c. Depending on the polarisation, it reflects 69% across c and 80% along c, a contrast of 11 points.", "Between 0.5 and 5 eV, a small sphere of it in water absorbs with its most prominent peak at 2.27 eV, where its cross-section for each volume is 30 μm² per μm³ and ε is −3.1 + 7.2i for the polarisation that absorbs most. By 5 eV that cross-section has risen further, to 189. The sphere's plasmon needs ε₁ near −3.5 and a small ε₂.", "From 2.38 eV to 2.61 eV, ε₁ is negative for one polarisation and positive for another. But to count as hyperbolic it has to be larger in size than ε₂ in both, and no such range is 0.05 eV wide. Within that stretch it comes nearest at 2.48 eV, where ε is 3.0 + 12i across c and −7.9 + 8.9i along c."]}, "run_times": {"this_property": ["r²SCAN single point with independent-particle optics (6 atoms, 490 k-points, 245-point k-mesh for the optics, 76 bands, k·p interpolation between the k-points): 37 s on 4 vCPUs (AMD EPYC)."]}}